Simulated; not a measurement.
{"defect": "a dangling bond on O, backed by one Si", "passivant": "H", "place": "5.8 Å into the amorphous SiO₂ from interface 1, Si(110) under SiO₂", "stack": "SiO₂ on Si(110)", "series": ["one dangling bond's passivants (at H129, a dangling bond on O, backed by one Si) in a stack of SiO₂ on Si(110), by the passivant", "H on the dangling bonds in a stack of SiO₂ on Si(110)", "H, at the dangling bond that H129 leaves in a stack of SiO₂ on Si(110), and in stacks of the same bonding, by the channel's share of Ge"], "model": "The clean cell has 231 atoms and is 10.9 × 11.5 Å in the plane. It repeats 19 Å of Si and 12 Å of amorphous SiO₂, with no vacuum. In the plane the Si has r²SCAN's lattice constant (a = 5.444 Å). The film is one small, fully bonded network of about 2.3 g/cm³, which stands in for the glass. The channel's atoms with one, two and three bonds to O number 10, 1 and 0 at interface 1, and 10, 0 and 0 at interface 2. The cell is one of 48 networks that were annealed by switching bonds under a model of springs, with six H atoms on chosen sorts of site. The learned potential PET-MAD relaxed the lowest, and r²SCAN chose among eight for a low energy, a clean gap, a small field in the channel and a usual density. The cell was aged until 47 anneals and pushes with PET-MAD proposed nothing that r²SCAN put 0.01 eV lower. r²SCAN then relaxed its atoms and its period. A real interface has many local structures, and this is only one.", "method": "Plane-wave PAW DFT in our DFT code, with waves that fade out about a cutoff of 510 eV and end at 561, the one k-point (¼, ¼, ¼) and 0.01 eV of Gaussian smearing. The meta-GGA r²SCAN and the screened hybrid HSE06 each relaxed all the atoms, at a fixed lattice. The learned potential PET-MAD, which knows no charge, relaxed 11 starts of the bare defect and 13 with the passivant, and proposed their forms. Rough neutral single points, and then the relaxed states' orbitals, suggested which charges could be stable with the Fermi level between about -1.6 and 2.7 eV on HSE06's scale below. No charge past ±4 was tried, nor past ±2 in a cell that differs from the clean one only by an O atom or an added H. r²SCAN relaxed the likeliest forms, and any that were built by rule, with the charge 0 or −1 when bare and 0 with the passivant. In each charge that the passivated one held, it also relaxed any new form among the lowest two that another learned potential found from those forms and 32 or more distortions. HSE06 relaxed the lowest of them, and further starts. Each charge's lowest state was then solved again with a free spin and a search for lower electronic states. A charge counts only if it stays at the defect, and its periodic images are removed by this study's own solution of Komsa and Pasquarello's model for layered dielectrics. The single points are only of the charges that HSE06 holds. So small a cell can't show a shallow level. A layer's band edges are calculated apart, in the same functional on a k-mesh, and lined up by the potential at its inner atoms. They are the bulk material's, and lack a thin layer's confinement, though a monolayer's are those of the lone sheet. A crystal's have r²SCAN's shift from spin–orbit coupling, which nothing else has, and a glass's lie in the tails of its bands. No energy has vibrations or temperature.", "known_errors": "Against 10 measured activation energies of H₂'s reaction with dangling bonds and of the H's loss, with zero-point terms, HSE06 was 0.35 eV off on average (16% of their size). That missed our marks, but beat predicting no change between like cases. The others' mean misses were: HISS 0.36 eV (17%), r²SCAN 0.39 eV (18%). At the Si and Ge of a channel, its barriers counted from H₂ in the gas were on average 0.33 eV too low (21%), and its energies to free an H atom 0.48 eV too high (18%). Some of the measured barriers count from H₂ dissolved in the oxide, which could move that first error by 0.1 eV (6%) either way. Those are all in Si, SiGe, SiC or SiO₂, and no other material's, passivant's or step's energy was checked. r²SCAN's anharmonic X–H stretches were on average 2.6% from 12 measured ones, some of them on free surfaces. That failed our check, as it did no better between like cases than predicting no change. Against 10 measured levels of dangling bonds at Si and SiC under SiO₂, HSE06 was 0.58 eV off on average (28% of the gap). That failed our check, as it did no better between like cases than predicting no change. On Si its +1/0 levels were on average 0.31 eV too low (28%), and its 0/−1 levels 0.13 eV too high (12%). On SiC those of a C adatom over a second-layer C, which may not be the measured centre, were 2.01 eV too high (62%). Against 46 measured levels of main-group defects in bulk crystals, placed in the middle of such stacks' channels, HSE06 gave a value for 43, and was 0.13 eV off on average (7% of the gap). That missed our marks, but beat predicting no change between like cases. Against 24 measured levels of transition metals placed likewise, HSE06 was 0.18 eV off on average (13% of the gap). That passed our check. Against 9 measured levels in insulators, which are less surely assigned, HSE06 gave a value for 7, and was 0.54 eV off on average (8% of the insulator's calculated gap), mostly too low. That missed our marks, but beat predicting no change between like cases. Against 36 measured valence offsets at insulators, HSE06 was 0.73 eV off on average (36% of their size), mostly too low. That missed our marks, but beat predicting no change between like cases. HSE06's isotropic hyperfine couplings were a median of 22% from 9 measured ones. That missed our marks, but beat predicting no change between like cases. This stack's HSE06 barrier for holes from Si into amorphous SiO₂, as a mean over its interfaces, is 0.91 eV (20%) under the median of 4 laboratories' measurements. This stack's HSE06 barrier for electrons from the valence edge of Si into amorphous SiO₂, as a mean over its interfaces, is 0.33 eV (8%) under the median of 2 laboratories' measurements. A 4×4 k-mesh moved r²SCAN's formation energies of seven defects by up to 0.03 eV (about 1%) in a stack on Si that is 12 Å wide, and a Si vacancy's by 0.18 eV (about 5%) in one of 11 Å. The search for forms had one round unless the method says two, and it can miss a lower one, above all in a glass. After one round, a harder search put some charge over 0.1 eV lower in r²SCAN in 18 of 70 random defects, by 0.55 eV on average (19% of those formation energies) and up to 1.3. After two, a third round did so in 8 of 50 others, by 0.47 eV on average (23% of those formation energies) and up to 1.0. A state with fewer than two unpaired electrons had our DFT code's light search for lower electronic states, and its standard one lowered none of 180 such states. In 139 defects, VASP's r²SCAN levels on the same structures differed by 0.02 eV on average (0.8% of the first layer's HSE06 gap). In 73 cases drawn at random, a wider search from another seed found a passivated form over 0.1 eV lower in r²SCAN for 21, by up to 3.44 eV (74% of its binding energy). In 69 cases, VASP's r²SCAN binding energy on the same structures differed by 0.03 eV on average (0.5%).", "notes": ["The passivated site is the clean stack's own, which was built round this H.", "In each charge the search preferred forms in which the passivant stays as a cap on that atom. One with other bonds can be lower.", "The lone interstitial: In HSE06's charge +1 it brings the new bond O211–H232.", "Bare: The defect may have further levels in its own layer's wider gap, since a charge whose orbital lies in the bands of Si can't be kept on it here.", "Bare: At a level outside the gap of Si, one of the two charges would in time give its carrier to those bands. It stays at the defect here, since this thin cell's gap is wider or its own atoms hold it.", "With the passivant: No other charge was run, as no form had an orbital at the defect that could take one in that range. This cell can't show a shallow level.", "With the passivant: The defect may have further levels in its own layer's wider gap, since a charge whose orbital lies in the bands of Si can't be kept on it here."], "conventions": "Edges, levels and orbitals count from each functional's own valence edge of Si, where that layer comes nearest to the bare defect, though a lone interstitial inside that layer counts from the edge at its own place. A built-in field makes that edge vary with depth, which moves any energy that changes the charge. A binding energy is what it takes to remove the passivant, and a reaction energy is negative where passivation gives energy off. An energy at an edge or at mid-gap has the Fermi level there in Si, and each defect in its lowest held charge. Atoms keep their numbers in the clean stack, added ones follow those, and z runs across the layers. Each near atom is at its periodic image nearest the defect, so a bond may cross the cell's edge. An IAO charge is an atom's charge in our DFT code's intrinsic atomic orbitals.", "band_edges_eV": {"HSE06": {"Si": {"valence": 0.0, "conduction": 1.13}, "amorphous SiO₂": {"valence": -3.54, "conduction": 3.93}}, "HISS": {"Si": {"valence": 0.0, "conduction": 1.41}, "amorphous SiO₂": {"valence": -4.03, "conduction": 4.52}}, "TASK": {"Si": {"valence": 0.0, "conduction": 1.0}, "amorphous SiO₂": {"valence": -3.31, "conduction": 5.18}}, "r²SCAN": {"Si": {"valence": 0.0, "conduction": 0.76}, "amorphous SiO₂": {"valence": -2.96, "conduction": 3.4}}, "G₀W₀ from HSE06, in the bulk crystal, on HSE06's scale, with no like correction to the defect's levels": {"known_error": "G₀W₀'s edges aren't shown to be better than the hybrids'. It has no vertex terms or vibrations, its gap of Si is 1.41 eV, or 26% over the 1.12 measured at room temperature, and a start from r²SCAN made seven crystals' gaps 6 to 15% narrower.", "Si": {"valence": -0.55, "conduction": 0.86}}}, "binding_energy_eV": {"against a free H atom": {"with both in charge 0": {"HSE06": 5.47, "HISS": 5.5}, "at the valence edge": {"HSE06": 5.06, "HISS": 5.36, "r²SCAN": 4.76}, "at mid-gap": {"HSE06": 4.5, "HISS": 4.66, "r²SCAN": 4.38}, "at the conduction edge": {"HSE06": 3.94, "HISS": 3.95, "r²SCAN": 4.0}}, "against interstitial H, as found at one place 5.2 Å into the amorphous SiO₂": {"at the valence edge, where HSE06 gives that the charge +1": {"HSE06": 3.49, "r²SCAN": 3.43}, "at mid-gap, where HSE06 gives that the charge +1": {"HSE06": 3.49, "r²SCAN": 3.43}, "at the conduction edge, where HSE06 gives that the charge +1": {"HSE06": 3.49, "r²SCAN": 3.43}}}, "reaction_energy_at_mid-gap_eV": {"exchanging atoms with H₂ molecules": {"HSE06": -2.23, "HISS": -2.4, "r²SCAN": -2.04}}, "effect on the gap of Si": {"bare, it has the charge −1 across the gap, as a fixed charge or an ionised acceptor; with the passivant, it is neutral across the gap": ["HSE06", "HISS", "r²SCAN"]}, "lowest_held_charges_as_the_Fermi_level_rises_through_that_gap": {"bare": {"HSE06": ["−1"], "HISS": ["−1"], "TASK": ["−1"], "r²SCAN": ["−1"]}, "passivated": {"HSE06": ["0"], "HISS": ["0"], "r²SCAN": ["0"]}}, "charge_transition_levels_eV": {"bare": {"0/−1": {"HSE06": -0.41, "HISS": -0.14, "TASK": -0.36}}, "passivated": "No deep level was found."}, "agreement_of_the_functionals": {"spread_of_the_binding_energy_at_mid-gap": "0.28 eV, or 6% of HSE06's binding energy", "all_give_the_reaction_with_the_elements_one_sign": true, "all_give_one_effect_on_the_gap": true}, "bare_at_mid-gap_in_HSE06": [{"charge": "−1", "net_spin_moment_mu_B": 0, "atoms": [{"atom": "O128", "bonds_angstrom": {"Si140": 1.585, "Si134": 1.802}, "bond_angles_degrees": [131.8], "iao_charge": -0.94, "iao_charge_in_the_clean_stack": -0.86}], "new_bonds_angstrom": {"O128–Si134": 1.8}, "largest_move_of_a_host_atom_angstrom": {"within 5 Å": 1.31, "beyond": 0.43}, "localised_orbitals": [{"eV": -2.41, "spin": "both", "filling": 1.0, "share_on_the_near_atoms": 0.63, "largest_shares": {"O181": 0.25, "O128": 0.21, "O178": 0.05}}], "included_correction_for_periodic_images_eV": 0.12}], "passivated_in_HSE06": [{"charge": "0", "net_spin_moment_mu_B": 0, "atoms": [{"atom": "O128", "bonds_angstrom": {"H129": 0.956, "Si140": 1.614}, "bond_angles_degrees": [122.6], "iao_charge": -0.86, "iao_charge_in_the_clean_stack": -0.86}, {"atom": "H129", "bonds_angstrom": {"O128": 0.956}, "iao_charge": 0.42, "iao_charge_in_the_clean_stack": 0.42}], "distances_across_the_defect_angstrom": {"O128–H129": 0.96}, "largest_move_of_a_host_atom_angstrom": {"within 5 Å": 0.0, "beyond": 0.0}, "included_correction_for_periodic_images_eV": 0.0, "near_atoms_angstrom": {"H129": [-0.2, -0.43, 0.0], "O128": [0.2, 0.43, 0.0], "Si140": [1.8, 0.65, 0.13], "O160": [2.62, -0.33, -0.86], "O215": [2.29, 0.41, 1.66], "O167": [2.07, 2.16, -0.39], "O225": [-1.19, -2.47, 1.31], "O178": [1.41, -2.66, 1.02], "Si134": [0.22, -2.59, 2.11], "O187": [0.42, -1.32, 3.07], "O163": [-3.07, -0.77, -1.18], "Si156": [1.46, 2.9, -1.69], "O222": [1.34, 1.84, -2.9], "O191": [0.09, 3.61, -1.2], "O228": [0.46, -0.35, -3.9], "O204": [-3.88, 0.31, 1.12], "O190": [-2.47, 3.19, -1.06], "Si130": [-3.39, -2.36, -1.35], "Si133": [-2.67, -3.15, 1.46]}}], "hydrogen's_vibrations_in_r²SCAN": {"charge": "0", "stretches_with_only_that_bond's_atoms_moving_per_cm": [{"bond": "O128–H129", "length_angstrom": 0.96, "with_H": {"harmonic": 3857, "anharmonic_fundamental": 3689}, "with_D": {"harmonic": 2808, "anharmonic_fundamental": 2718}}], "harmonic_modes_of_its_H_with_all_other_atoms_held_per_cm": [288, 754, 3741], "their_zero_point_energy_eV": {"H": 0.297, "D": 0.21}}, "run_times": ["r²SCAN relaxation in our DFT code, 38 runs (230 to 232 atoms): 43 to 526 s each on 16 vCPUs (AMD EPYC, Intel Xeon).", "search of the defect's forms with the learned potential PET-MAD, 4 runs (230 to 232 atoms): 170 to 718 s each on 16 vCPUs (AMD EPYC).", "r²SCAN single point with a search for lower states in our DFT code, 6 runs (230 to 232 atoms): 83 to 221 s each on 16 vCPUs (AMD EPYC, Intel Xeon).", "r²SCAN rough single points on the proposed forms in our DFT code, 11 runs (230 to 232 atoms): 23 to 149 s each on 16 vCPUs (AMD EPYC, Intel Xeon).", "HSE06 relaxation in our DFT code, 6 runs (230 to 232 atoms): 191 to 452 s each on 16 vCPUs (AMD EPYC, Intel Xeon).", "HSE06 single point with a search for lower states in our DFT code (231 atoms): 36 s on one H100.", "HSE06 relaxation in our DFT code, 2 runs (230 atoms): 22 to 44 s each on one H100.", "HSE06 relaxation in our DFT code, 2 runs (230 to 231 atoms): 14 to 24 s each on one H200.", "HSE06 single point with a search for lower states in our DFT code, 3 runs (230 to 231 atoms): 29 to 60 s each on one H200.", "HISS single point with a search for lower states in our DFT code, 2 runs (230 atoms): 58 to 75 s each on one H200.", "HISS single point with a search for lower states in our DFT code, 2 runs (231 atoms): 50 to 59 s each on one H100.", "TASK single point with a search for lower states in our DFT code, 3 runs (230 to 231 atoms): 82 to 562 s each on 16 vCPUs (AMD EPYC, Intel Xeon).", "relaxations with a learned potential, and not DFT, 7 runs (231 to 232 atoms): 7 to 16 s each on one shared H100.", "r²SCAN displacements of hydrogen in our DFT code (231 atoms): 370 s on 16 vCPUs (AMD EPYC).", "HSE06 single point with a search for lower states in our DFT code, 3 runs (232 atoms): 389 to 845 s each on 32 vCPUs (AMD EPYC, Intel Xeon)."]}